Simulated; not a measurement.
{"formula": "Gd2Ru3Ge5", "space_group": "Ibam", "property": "plasma frequency and Fermi velocity", "method": {"name": "r²SCAN", "program": "The DFT code and BoltzTraP2 26.3.1", "known_error": "In our tests on 28 metals, its plasma frequencies missed the measured ones by 13% in the median and were mostly too high, most of all in the magnets Fe and FeSn, at 1.7 and 2.6 times the measured."}, "notes": ["BoltzTraP2 interpolated the bands from 5067 irreducible k-points. The sums over the Fermi surface are at 300 K, without spin–orbit coupling. The plasma frequency is Drude's, unscreened. All electrons are taken to have one mean free path λ, which isn't calculated. Correlations that make electrons heavier are left out.", "These are the figures of the magnetic order that is given, and can change much with that order.", "The remaining notes are on the crystal's structure and ground state.", "r²SCAN can choose the wrong magnetic order in a metal."], "caution": "Some of these results are doubtful; see the notes after them.", "values": {"plasma_frequency_eV": 1.33, "rms_fermi_velocity_1e5_m_per_s": 3.14, "resistivity_times_mean_free_path_1e-16_ohm_m2": 94.8, "lowest_plasma_frequency_eV": 0.79, "highest_plasma_frequency_eV": 1.8, "resistivity_times_mean_free_path_along_best_axis_1e-16_ohm_m2": 57.9, "resistivity_times_mean_free_path_along_worst_axis_1e-16_ohm_m2": 207}, "structure": {"cell": {"a": 9.851, "b": 12.428, "c": 5.782}, "sites": [["Gd", "8j", 0.2311, 0.3619, 0], ["Ru", "4a", 0, 0, 0.25], ["Ru", "8j", 0.0925, 0.6466, 0], ["Ge", "4b", 0.5, 0, 0.25], ["Ge", "8g", 0, 0.2085, 0.25], ["Ge", "8j", 0.1731, 0.0895, 0]], "relaxed_in": "r²SCAN", "starting_structure": "a calculated one from the Open Quantum Materials Database"}, "ground_state": {"method": "r²SCAN", "program": "dft", "energy_above_hull_meV_per_atom": 0, "magnetic_order": "antiferromagnetic", "kind_of_order_is_decided_in_this_method": false}, "notes_on_the_results": {"notes": ["The plasma frequency is 1.80 eV along c, 1.21 along a and 0.79 along b, with a root mean square of 1.33. On their own k-mesh, these sums have 0.12 states per eV and atom at the Fermi level.", "The resistivity times λ is 57.9 × 10⁻¹⁶ Ω m² along c, 105 along a and 207 along b, with a harmonic mean of 94.8.", "In this method it has few carriers, whose number rests on a slight overlap of the bands, so these figures are only rough.", "The remaining notes are on the crystal's structure and ground state.", "The magnetic order is undecided, since the lowest states are too close to rank with confidence."]}, "run_times": {"this_property": ["r²SCAN single point with band energies, 24 runs (20 atoms, 288 k-points, spin-polarised): from 84 s (bands at 51 k-points) to 6.0 min (bands at 482 k-points) on 16 vCPUs (AMD EPYC), summing to 1.8 h.", "BoltzTraP2, band interpolation and Boltzmann transport, 5 runs (20 atoms, 14 bands): from 3 s (268 irreducible k-points) to 24 s (1,926 irreducible k-points) on 4 vCPUs (AMD EPYC), summing to 40 s.", "BoltzTraP2, band interpolation and Boltzmann transport (20 atoms, 14 bands, 5,067 irreducible k-points): 90 s on 32 vCPUs (AMD EPYC).", "Together these used 30 vCPU-hours."]}}